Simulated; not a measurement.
{"material": "A free film of polar orthorhombic (Pca2₁) HfO2 with (111) faces, 6 layers of cations thick, at its crystal's own lattice, with 1 × (OH⁻ added on the polarisation's positive face and H⁺ added on its negative one) in the cell, doped with 1 × (2 N for O and 1 O vacancy) in the cell", "series": ["A free film of HfO2, 6 layers of cations thick, with 4 in each, at its crystal's own lattice, doped with 1 × (2 N for O and 1 O vacancy) in the cell. What changes is the phase and its face.", "A free film of polar orthorhombic (Pca2₁) HfO2 with (111) faces, 6 layers of cations thick, at its crystal's own lattice, with 1 × (OH⁻ added on the polarisation's positive face and H⁺ added on its negative one) in the cell, doped with 1 × (a dopant's neutral group) in the cell. What changes is the dopant.", "A free film of a compound in the phase polar orthorhombic (Pca2₁) with (111) faces, 6 layers of cations thick, at its crystal's own lattice, with 1 × (OH⁻ added on the polarisation's positive face and H⁺ added on its negative one) in the cell, doped with 1 × (2 N for O and 1 O vacancy) in the cell. What changes is the compound."], "method": "Plane-wave PAW DFT in VASP 6.6.1, with static nuclei and a 600 eV cutoff, on a neutral periodic film of Hf24O46N2H2 with 14 Å of vacuum and a dipole correction. It was cut from the crystal's r²SCAN+rVV10 structure (indexed on a cell of 5.225, 5.015 and 5.038 Å at 90.0°, 90.0° and 90.0°), with a face of 7.108 × 7.242 Å at 60.8°. Energies are on a 1×2 k-mesh that is shifted off Γ. Levels are on a 2×2 one with Γ, which can miss a band's edge, and so are HSE06's energies, as differences from r²SCAN+rVV10's. One-shot HSE06 is HSE06's energy and levels on r²SCAN+rVV10's orbitals, without self-consistency. There is no vibrational energy, substrate or electrode. The cell has 24 cation sites, 4 in each layer, so the dopants aren't dilute. At each depth the learned potential PET-MAD, with an electrostatic term of ours, searched their sites and surroundings, from the undoped film's r²SCAN+rVV10 structure. The dopants stay in the named layers of cations, or for an anion beside them, and anything that only balances their charge may lie about a layer further. The middle is only 2 layers under a face's, so it isn't the bulk. It is both central layers, which dopants may share, so the sign of the vacuum's step there can depend on which the search took. The faces' water and hydroxyls start as in the undoped film. Their protons may move, and their O may be replaced or taken, but they weren't otherwise searched again. A vacancy is the undoped film's site that ends empty, so one at an adsorbed water's or hydroxyl's place means that this has filled the vacancy in the lattice. r²SCAN+rVV10 relaxed the lowest few, with every atom free and steps from PET-MAD, and the other functionals' values are single points on the lowest that keeps the phase, or failing that the lowest. For the solution energy the undoped film takes up 2 NH3 and gives off 3 H2O, with molecules as free ones at 0 K. By our own mark, a doped film keeps its phase if the bonds of the half of its cations that lie furthest from the dopants are, as vectors, within 0.16 Å of the undoped film's on average.", "known_errors": ["r²SCAN+rVV10's segregation energies, against 4 estimated from annealed surfaces (Y in ZrO2 and Al2O3, Ca in MgO and Mg in Al2O3): 143% off on average (our mark is 50%), and 3 are too large in size; 4 of 4 have the right sign. This missed our marks. Their trends across dopants, and the solution energies, are unchecked.", "The crystals' ionisation energies in HSE06, one-shot or self-consistent, against 9 from photoemission on oxides and GaN: 7% off on average (our mark is 10%), and 3 are too large in size; the changes between them are 71% off (mark 50%), and 24 of 27 go the right way. This missed our marks.", "A search with twice the effort, from another seed, found a lower form, by over 0.05 eV a cell, in 3 of 35 of the dopants' depths that keep their phase. The largest gain was 1.05 eV a cell, or 70% of their mean solution energy.", "With hydrogen on the faces, the levels depend on which of several nearly tied arrangements is lowest. In 33 of our first 94 watered films with several forms, those within 0.1 eV of each other differed by over 0.5 eV in the vacuum's step, and by up to 1.9 eV, or 30% of an ionisation energy.", "In PBEsol, Quantum ESPRESSO's energies for each area differ from VASP's by 1.1% on average, in 82 of our bare films.", "On average over the 348 of our bare HfO2 films that had both, one-shot HSE06 differs from self-consistent HSE06 by 0.3% in the energy for each area, +0.05 eV (+0.6%) in the ionisation energy and +0.13 eV (+2.5%) in the gap.", "Another code, our DFT code, with its own PAW files, puts the polar, antipolar and tetragonal crystals' r²SCAN+rVV10 energies over the monoclinic's within 2.1 meV per cation of VASP's, and within 3.5%.", "A dopant's own empty level may be further off. One-shot gaps are wider than self-consistent ones by 10% in TiO2, 32% in CeO2, and within 5% of them in our other compounds that had both.", "A doped film often has several nearly tied forms, and which is lowest can change the vacuum's step by 1 eV, or as much as its whole size."], "doubts": ["Some of these results are doubtful; see the notes after them."], "thickness_at_the_crystal's_density_nm": 1.76, "the_polarisation's_positive_face": "bottom", "segregation_energy_eV_per_N": {"about": "The film's energy with the dopants there, over that with them in its middle.", "in the top layer": {"r²SCAN+rVV10": -0.851, "r²SCAN": -0.844, "PBEsol": -0.682, "LDA": -0.655, "one-shot HSE06": -0.765, "methods_agree_on_the_sign": "yes"}, "in the bottom layer": {"r²SCAN+rVV10": -1.194, "r²SCAN": -1.185, "PBEsol": -0.999, "LDA": -0.982, "one-shot HSE06": -1.128, "methods_agree_on_the_sign": "yes"}}, "about_the_edges": "Against the vacuum beside each face. The film's own edges are its last filled and first empty levels, wherever in the film they lie.", "the_undoped_film's_own_edges_eV": {"r²SCAN+rVV10": {"top": {"ionisation_energy": 5.96, "electron_affinity": 1.56}, "bottom": {"ionisation_energy": 6.52, "electron_affinity": 2.12}, "gap": 4.4}, "one-shot HSE06": {"top": {"ionisation_energy": 6.73, "electron_affinity": 1.07}, "bottom": {"ionisation_energy": 7.29, "electron_affinity": 1.63}, "gap": 5.66}}, "about_the_sites": "Coordinations are Hoppe's effective ones, with their weighted bond lengths, and charges are Bader's. A vacancy's place is the undoped film's O site that is left over when the others are paired with the doped film's anions. Those often move so that two or more sites share the vacancy, and another of them, a few Å away, could then as well have been given.", "with_the_dopants": {"in the top layer": {"search": "PET-MAD relaxed 1242 starts, of which 0 left the phase, and r²SCAN+rVV10 relaxed 3. The others ended +0.05 and +0.05 eV from this one.", "r²SCAN+rVV10_change_in_the_bonds_far_from_them_A": 0.0, "that_change_in_each_layer_from_the_top_A": [0.56, 0.1, 0.02, 0.0, 0.0, 0.0], "solution_energy_eV_per_N": {"r²SCAN+rVV10": 2.493, "r²SCAN": 2.441, "PBEsol": 2.254, "LDA": 2.462, "one-shot HSE06": 2.241, "methods_agree_on_the_sign": "yes"}, "change_from_the_undoped_film_in_the_top's_vacuum_over_the_bottom's_eV": {"r²SCAN+rVV10": 0.33, "r²SCAN": 0.33, "PBEsol": 0.31, "LDA": 0.29}, "the_film's_own_edges_eV": {"r²SCAN+rVV10": {"top": {"ionisation_energy": 6.08, "electron_affinity": 1.97}, "bottom": {"ionisation_energy": 6.31, "electron_affinity": 2.19}, "gap": 4.12}, "one-shot HSE06": {"top": {"ionisation_energy": 6.62, "electron_affinity": 1.53}, "bottom": {"ionisation_energy": 6.84, "electron_affinity": 1.75}, "gap": 5.09}}, "r²SCAN+rVV10_sites": [{"what": "O vacancy", "depth_under_the_top_layer_A": -1.29}, {"what": "N", "depth_under_the_top_layer_A": -0.88, "distances_to_those_before_A": [3.53], "as": "1 NH on 3 cations at 2.30 Å, -1.25 e"}, {"what": "N", "depth_under_the_top_layer_A": -0.81, "distances_to_those_before_A": [2.96, 3.51], "as": "1 N on 3 cations at 2.10 Å, -1.67 e"}]}, "in the middle": {"search": "PET-MAD relaxed 880 starts, of which 47 left the phase, and r²SCAN+rVV10 relaxed 3. The others ended -0.26 (out of the phase) and +0.25 eV from this one.", "r²SCAN+rVV10_change_in_the_bonds_far_from_them_A": 0.05, "that_change_in_each_layer_from_the_top_A": [0.01, 0.06, 0.31, 0.59, 0.13, 0.03], "solution_energy_eV_per_N": {"r²SCAN+rVV10": 3.344, "r²SCAN": 3.285, "PBEsol": 2.936, "LDA": 3.117, "one-shot HSE06": 3.006, "methods_agree_on_the_sign": "yes"}, "change_from_the_undoped_film_in_the_top's_vacuum_over_the_bottom's_eV": {"r²SCAN+rVV10": -0.11, "r²SCAN": -0.1, "PBEsol": -0.1, "LDA": -0.11}, "the_film's_own_edges_eV": {"r²SCAN+rVV10": {"top": {"ionisation_energy": 5.86, "electron_affinity": 1.69}, "bottom": {"ionisation_energy": 6.52, "electron_affinity": 2.35}, "gap": 4.17}, "one-shot HSE06": {"top": {"ionisation_energy": 6.62, "electron_affinity": 1.24}, "bottom": {"ionisation_energy": 7.28, "electron_affinity": 1.9}, "gap": 5.38}}, "r²SCAN+rVV10_sites": [{"what": "O vacancy", "depth_under_the_top_layer_A": 8.56}, {"what": "N", "depth_under_the_top_layer_A": 8.03, "distances_to_those_before_A": [4.13], "as": "1 N on 4 cations at 2.08 Å, -1.63 e"}, {"what": "N", "depth_under_the_top_layer_A": 6.56, "distances_to_those_before_A": [4.59, 4.34], "as": "1 N on 4 cations at 2.19 Å, -1.79 e"}]}, "in the bottom layer": {"search": "PET-MAD relaxed 1298 starts, of which 0 left the phase, and r²SCAN+rVV10 relaxed 5. Of PET-MAD's starts, 2 came from the forms that like dopants or hosts take. The others ended +0.02, +0.04, +0.04 and +0.11 eV from this one.", "r²SCAN+rVV10_change_in_the_bonds_far_from_them_A": 0.0, "that_change_in_each_layer_from_the_top_A": [0.0, 0.0, 0.0, 0.01, 0.05, 0.38], "solution_energy_eV_per_N": {"r²SCAN+rVV10": 2.15, "r²SCAN": 2.099, "PBEsol": 1.938, "LDA": 2.135, "one-shot HSE06": 1.878, "methods_agree_on_the_sign": "yes"}, "change_from_the_undoped_film_in_the_top's_vacuum_over_the_bottom's_eV": {"r²SCAN+rVV10": -0.04, "r²SCAN": -0.04, "PBEsol": -0.01, "LDA": 0.01}, "the_film's_own_edges_eV": {"r²SCAN+rVV10": {"top": {"ionisation_energy": 5.59, "electron_affinity": 1.56}, "bottom": {"ionisation_energy": 6.18, "electron_affinity": 2.16}, "gap": 4.03}, "one-shot HSE06": {"top": {"ionisation_energy": 6.14, "electron_affinity": 1.07}, "bottom": {"ionisation_energy": 6.74, "electron_affinity": 1.66}, "gap": 5.07}}, "r²SCAN+rVV10_sites": [{"what": "N", "depth_under_the_top_layer_A": 15.0, "as": "1 N on 3 cations at 2.11 Å, -1.72 e"}, {"what": "O vacancy", "depth_under_the_top_layer_A": 16.05, "distances_to_those_before_A": [2.57]}, {"what": "N", "depth_under_the_top_layer_A": 15.59, "distances_to_those_before_A": [3.43, 2.91], "as": "1 NH on 3 cations at 2.30 Å, -1.26 e"}]}}, "r²SCAN+rVV10_structure_with_the_dopants_in_the_bottom_layer": {"cell_A": [[7.108, 0.0, 0.0], [3.538, 6.319, 0.0], [0.0, 0.0, 32.7]], "fractional_positions": {"H": "0.6238 0.6229 0.7854; 0.3053 0.4024 0.2146", "O": "0.5765 0.5768 0.7620; 0.0671 0.2832 0.7511; 0.6407 0.1776 0.7442; 0.1226 0.6534 0.7426; 0.4735 0.9564 0.7301; 0.0003 0.0035 0.7053; 0.4627 0.4988 0.6952; 0.8372 0.5881 0.6940; 0.2611 0.2676 0.6702; 0.7284 0.9674 0.6606; 0.3199 0.8605 0.6574; 0.8036 0.3110 0.6533; 0.1332 0.6553 0.6381; 0.6607 0.6808 0.6155; 0.1256 0.1772 0.6060; 0.5065 0.2682 0.6035; 0.9149 0.9514 0.5796; 0.3821 0.6589 0.5718; 0.9811 0.5430 0.5681; 0.4638 0.9960 0.5630; 0.7930 0.3383 0.5483; 0.3221 0.3636 0.5257; 0.7845 0.8572 0.5155; 0.1624 0.9551 0.5137; 0.5728 0.6336 0.4902; 0.0415 0.3439 0.4819; 0.6421 0.2251 0.4781; 0.1242 0.6793 0.4732; 0.4523 0.0225 0.4587; 0.9820 0.0479 0.4359; 0.4450 0.5396 0.4259; 0.8210 0.6385 0.4239; 0.2358 0.3155 0.3998; 0.6995 0.0283 0.3919; 0.3055 0.9077 0.3883; 0.7838 0.3631 0.3833; 0.1124 0.7067 0.3704; 0.6453 0.7283 0.3456; 0.1019 0.2214 0.3353; 0.4808 0.3233 0.3322; 0.8887 0.0088 0.3110; 0.3574 0.7125 0.3033; 0.9742 0.5857 0.3014; 0.4419 0.0445 0.2942; 0.7702 0.8974 0.2468; 0.1447 0.9927 0.2430", "Hf": "0.3113 0.3140 0.7282; 0.3162 0.7880 0.7209; 0.8032 0.3340 0.7206; 0.8018 0.8647 0.7193; 0.9953 0.9924 0.6366; 0.9794 0.4816 0.6353; 0.4745 0.5316 0.6315; 0.4604 0.0234 0.6276; 0.6555 0.6723 0.5474; 0.6438 0.1608 0.5438; 0.1317 0.2192 0.5414; 0.1212 0.7059 0.5382; 0.3157 0.3560 0.4575; 0.3036 0.8444 0.4543; 0.7924 0.9015 0.4514; 0.7800 0.3902 0.4483; 0.9762 0.0386 0.3680; 0.9680 0.5248 0.3649; 0.4507 0.5852 0.3615; 0.4405 0.0725 0.3578; 0.6550 0.7188 0.2809; 0.6172 0.2141 0.2743; 0.1023 0.2561 0.2714; 0.0976 0.7662 0.2680", "N": "0.7588 0.4062 0.2635; 0.2782 0.4159 0.2455"}}, "notes_on_the_results": {"doubts": ["With the host's own atoms put back, the film with the dopants in the top layer relaxes in PET-MAD to 0.35 eV over the undoped film, so its values probably include a lasting rearrangement of the host or its protons.", "The film with the dopants in the middle is only metastable. Another, in which the bonds far from them change by 0.20 Å, lies 0.26 eV a cell lower in r²SCAN+rVV10. No barrier towards the lower film was calculated, so this one may only rest on a shoulder on the way there.", "With the host's own atoms put back, the film with the dopants in the bottom layer relaxes in PET-MAD to 0.56 eV over the undoped film, so its values probably include a lasting rearrangement of the host or its protons.", "The undoped film may have such a lower form too, whether or not its own record has found one, so this doesn't show that the dopants cause it."]}, "run_times": ["a crystal's r²SCAN+rVV10 relaxation in VASP, with steps from PET-MAD (12 atoms): 430 s on 8 vCPUs (AMD EPYC).", "a search of the faces with the learned potential PET-MAD, 4 runs (72 to 75 atoms): 297 to 777 s each on 16 vCPUs (AMD EPYC, Intel Xeon).", "a film's r²SCAN+rVV10 relaxation in VASP, with steps from PET-MAD, 14 runs (74 to 75 atoms): 744 to 2,111 s each on 16 vCPUs (AMD EPYC, Intel Xeon).", "a search of the dopants' sites with the learned potential PET-MAD, 16 runs (74 atoms): 290 to 548 s each on 32 vCPUs (AMD EPYC, Intel Xeon).", "a film's single points in VASP, in r²SCAN+rVV10, r²SCAN, PBEsol and the LDA, with Bader's charges by critic2, 4 runs (74 to 75 atoms): 1,446 to 1,554 s each on 16 vCPUs (AMD EPYC, Intel Xeon).", "a film's one-shot HSE06 single point in VASP, after one in r²SCAN+rVV10, 4 runs (74 to 75 atoms): 1,016 to 1,679 s each on 32 vCPUs (AMD EPYC, Intel Xeon).", "a crystal's single points in VASP, in r²SCAN+rVV10, r²SCAN, PBEsol and the LDA, with Bader's charges by critic2 (12 atoms): 207 s on 8 vCPUs (AMD EPYC).", "a crystal's one-shot HSE06 single point in VASP, after one in r²SCAN+rVV10 (12 atoms): 188 s on 8 vCPUs (AMD EPYC).", "a molecule's r²SCAN+rVV10 relaxation in VASP, and its single points in the other functionals, 2 runs (3 to 4 atoms): 344 to 457 s each on 16 vCPUs (AMD EPYC, Intel Xeon).", "a search of the dopants' sites with the learned potential PET-MAD (74 atoms): 83 s on 8 vCPUs (Intel Xeon)."]}